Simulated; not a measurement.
{"formula": "C10H22Cl4N2Pd", "space_group": "P2_1/c", "property": "relaxed structure and formation energy", "method": {"name": "r²SCAN+rVV10", "program": "dft", "known_error": "On molecular and organic crystals with hydrogen in our tests, none with a Hubbard U, it put 14 formation energies 0.1 eV per atom below their measured enthalpies, and made volumes 5% too small, on average. Its competing phases and elements may have used any of our builds. Put on one zero, their energies agreed within 0.13 meV per atom in nine of ten, but about one magnetic run in fifty ended in another state."}, "notes": ["The hull is built from a list of measured and predicted phases of these elements, in the same method. Most of those were relaxed by a learned potential and then loosely by DFT, which in a few left the potential's cell as it was.", "In our tests the cohesive energies of 22 transition metals missed by 0.4 eV per atom on average, and a compound carries its elements' errors in proportion.", "The formation energy leaves out zero-point energy, which matters with so much hydrogen, and in our tests those of compounds rich in N–H bonds lay 0.06 to 0.19 eV per atom below their measured enthalpies.", "The cohesive energy is relative to free atoms, and not to free molecules.", "An organic compound can lie far above the hull and still keep, since its bonds change only over high barriers.", "The groups are judged by their atoms' distances, and leave out bonds to metals.", "A label such as H1 counts that element's sites, in the structure's order.", "The formation energy is relative to N₂ molecules, H₂ molecules, fcc Pd (ferromagnetic in r²SCAN+rVV10, unlike the real metal; the moments lower that metal by about 10 meV per Pd atom), graphite and Cl₂ molecules.", "Our list of phases has no other structure of this formula, so none was compared.", "In a crystal of molecules, the gap in r²SCAN+rVV10 was typically 35 to 45% narrower than by G₀W₀ in our tests."], "structure": {"cell": {"a": 11.107, "b": 7.2, "c": 9.441, "beta": 91.68}, "sites": [["N", "4e", 0.1807, 0.0097, 0.5726], ["H", "4e", 0.099, 0.548, 0.0979], ["H", "4e", 0.1529, 0.5254, 0.8532], ["H", "4e", 0.1709, 0.1526, 0.5663], ["H", "4e", 0.2193, 0.7167, 0.9452], ["H", "4e", 0.2335, 0.022, 0.7871], ["H", "4e", 0.266, 0.6889, 0.1984], ["H", "4e", 0.3386, 0.1586, 0.3869], ["H", "4e", 0.3674, 0.5508, 0.7989], ["H", "4e", 0.3927, 0.185, 0.6575], ["H", "4e", 0.4457, 0.6915, 0.0238], ["H", "4e", 0.4525, -0.0105, 0.7471], ["Pd", "2a", 0, 0, 0], ["C", "4e", 0.2196, 0.5658, 0.934], ["C", "4e", 0.2679, 0.5376, 0.1902], ["C", "4e", 0.3434, 0.0074, 0.401], ["C", "4e", 0.393, 0.0326, 0.6589], ["C", "4e", 0.4378, 0.5391, 0.0169], ["Cl", "4e", 0.0155, 0.2227, 0.8247], ["Cl", "4e", 0.2024, 0.0439, 0.0622]], "relaxed_in": "r²SCAN+rVV10", "before_relaxation": {"source": "a measured one from the Crystallography Open Database", "space_group": "P2_1/c", "cell": {"a": 11.166, "b": 7.302, "c": 9.531, "beta": 91.88}, "sites": [["N", "4e", 0.1824, 0.0139, 0.576], ["H", "4e", 0.1102, 0.5314, 0.0967], ["H", "4e", 0.1617, 0.5273, 0.8648], ["H", "4e", 0.1755, 0.1364, 0.5687], ["H", "4e", 0.2209, 0.6955, 0.943], ["H", "4e", 0.245, 0.0256, 0.7784], ["H", "4e", 0.2724, 0.6625, 0.2063], ["H", "4e", 0.3384, 0.1395, 0.391], ["H", "4e", 0.3657, 0.5455, 0.815], ["H", "4e", 0.3938, 0.17, 0.6539], ["H", "4e", 0.4443, 0.6714, 0.0256], ["H", "4e", 0.4509, 0.0013, 0.7327], ["Pd", "2a", 0, 0, 0], ["C", "4e", 0.2194, 0.5628, 0.9381], ["C", "4e", 0.2701, 0.531, 0.1922], ["C", "4e", 0.3423, 0.0077, 0.4032], ["C", "4e", 0.3947, 0.0373, 0.6579], ["C", "4e", 0.4382, 0.5379, 0.0178], ["Cl", "4e", 0.014, 0.2223, 0.8296], ["Cl", "4e", 0.2007, 0.0425, 0.0617]]}}, "values": {"formation_energy_eV_per_atom": -0.323, "energy_above_hull_meV_per_atom": 67, "cohesive_energy_eV_per_atom": 4.11, "band_gap_eV": 2.18, "gap_is_direct": false, "least_direct_gap_eV": 2.22, "density_g_per_cm3": 1.84, "volume_Å3_per_atom": 9.68, "magnetic_order": "none", "covalent_groups_of_non_metals_per_formula_unit": {"C10H22N2": 1}, "dimensions_of_bonding": 0, "is_polar": false, "nearest_neighbours_Å": {"N–H": 1.03, "H–C": 1.09, "H–Cl": 2.21, "Pd–Cl": 2.31}, "neighbours": {"N": "2 H at 1.03 and 1.04 Å (109° apart) and 2 C at 1.49 Å (C–N–C 112°)", "H1 and H3": "1 N at 1.03 to 1.04 Å, facing 1 Cl at 2.21 to 2.22 Å (N–H···Cl 153 to 165°)", "H2, H4, H5, H6, H7, H8, H9, H10 and H11": "1 C at 1.09 to 1.10 Å", "Pd": "4 Cl (2 at 2.31 and 2 at 2.33 Å) [PdCl₄ square]", "C1 and C2": "2 H at 1.09 Å (109° apart), 1 N at 1.49 Å and 1 C at 1.51 to 1.52 Å (N–C–C 110 to 111°)", "C3 and C4": "2 H at 1.09 to 1.10 Å (107° apart) and 2 C at 1.51 to 1.53 Å (C–C–C 112 to 113°)", "C5": "1 H at 1.10 Å and 3 C at 1.53 Å", "Cl1 and Cl2": "1 H at 2.21 to 2.22 Å (bonded to another atom) and 1 Pd at 2.31 to 2.33 Å"}, "lowest_mixture_of_other_formulas": [{"formula": "CH4", "space_group": "I-43m", "share_of_atoms": 0.449, "formation_energy_eV_per_atom": -0.258, "structure_is_from": "the Materials Project"}, {"formula": "(NH4)2PdCl4", "space_group": "P422", "share_of_atoms": 0.385, "formation_energy_eV_per_atom": -0.715, "structure_is_from": "our own calculations"}, {"formula": "C", "share_of_atoms": 0.167}], "energy_above_that_mixture_meV_per_atom": 67}, "measured": ["Measured at 173 K: a = 11.166 Å, b = 7.302 Å, c = 9.531 Å and β = 91.88° (Adams et al., Crystal Growth & Design, 2006; COD 4504610). The relaxed volume is 2.8% smaller. In the measured cell, the relaxed fractional coordinates put every atom but H within 0.06 Å of its measured place, and every H within 0.22 Å. A measured place of H is often rough, above all where it was found with X-rays, which hardly see H and put it too near the atom that it is bonded to."], "notes_on_the_results": {"notes": ["DFT reaches this structure both by itself and after a learned potential has taken the relaxation's first steps. No distortion of lower symmetry was looked for, except any that an order of spins or orbitals brings, so the crystal may be unstable against one.", "The strongest bonds, judged by their lengths, form separate C₁₀H₂₂N₂ and PdCl₄ groups, and the shortest contact between those is H–Cl at 2.21 Å. Between atoms other than H it is N–Cl at 3.18 Å.", "No moments survive from a start with parallel spins.", "The band gap is indirect, from the zone-boundary point k = (0.5, 0, 0) to the zone-boundary point k = (0, 0.5, 0). The least direct gap lies at a point near k = (0.06, 0.21, −0.06). Here k is in the reciprocal axes of the conventional cell."]}, "run_times": {"relaxation_and_ground_state": ["The learned potential PET-MAD, first guess at the structure, which DFT may not use (78 atoms): 39 s on 4 vCPUs (AMD EPYC).", "r²SCAN+rVV10 single point, 2 runs (78 atoms, spin-polarised): 10 s (12 k-points) and 12 s (18 k-points) on 16 vCPUs (AMD EPYC).", "r²SCAN+rVV10 relaxation, 4 runs (78 atoms): from 9 s (12 k-points, 3 steps) to 48 s (12 k-points, 10 steps) on 16 vCPUs, summing to 2.3 min.", "r²SCAN+rVV10 single point with band energies, 2 runs (78 atoms, 18 k-points): 20 s (bands at 60 k-points) and 20 s (bands at 30 k-points) on 16 vCPUs (AMD EPYC).", "Together these used 56 vCPU-minutes."]}}